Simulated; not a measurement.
{"formula": "Bi3(TeO6)(BO3)", "space_group": "P6_3", "property": "point defect", "of": {"defect": "Bi vacancy"}, "method": {"name": "HSE06 supercell at one k-point, with the atoms held where r²SCAN left them after a search in PBEsol, and corrected for its size", "program": "VASP 6.6.1, with our DFT code for the band gap and the permittivities, and pydefect 0.10.1 for the correction", "known_error": "This sort of defect wasn't checked systematically, but donors' levels deeper than 0.1 eV were 0.3 eV from measured ones on average, and anion vacancies' 0.5 eV; it binds localised holes less deeply than our study in r²SCAN, by up to 2 eV in the widest gaps."}, "notes": ["Charges from +3 to −3 were calculated, in a supercell of 84 atoms whose images lie 10.6 Å apart. There, at one mean-value k-point, away from Γ, VASP relaxed 61 defect structures with PBEsol, and then, with r²SCAN, the best at each charge that the defect held. A relaxation stops, often at its first step in the second functional, once it is predicted to gain under 4 meV more in the first or 8 meV in the second, and that gain is counted. One that runs out of steps may have up to 50 meV left. The size correction (after Kumagai and Oba) uses a static permittivity of 18 to 44 by axis.", "At a charge of −1 or above, the vacancy's holes can bond the anions around it in many ways. So further starting structures brought those anions together, or moved one towards the empty site. The most promising new structures, if any, were also relaxed in r²SCAN, and count where it finds them clearly lower. A still lower one isn't ruled out.", "Only the nearest neighbours are listed, so longer bonds may be left out.", "In such a compound of Bi, HSE06's gap may be too wide as well as too narrow, and the levels' depths err with it.", "The remaining notes are on the crystal's structure and ground state.", "With spin–orbit coupling a gap in r²SCAN is usually too narrow, so it needn't be nearer the real one than the gap without."], "caution": "Some of these results are doubtful; see the notes after them.", "structure": {"cell": {"a": 8.798, "c": 5.87}, "sites": [["Bi", "6c", 0.0491, 0.3466, 0], ["B", "2a", 0, 0, 0.1851], ["Te", "2b", "1/3", "2/3", 0.5275], ["O", "6c", 0.079, 0.1799, 0.6798], ["O", "6c", 0.1249, 0.5842, 0.7161], ["O", "6c", 0.2141, 0.7538, 0.3395]], "relaxed_in": "r²SCAN", "starting_structure": "a measured one from the Crystallography Open Database"}, "values": {"host_band_gap_eV": 4.03, "stable_charges": [1, 0, -3], "further_charges_may_be_stable": true, "transition_levels": [{"charges": "+1/0", "above_valence_band_eV": 0.85, "below_conduction_band_eV": 3.18}, {"charges": "0/-3", "above_valence_band_eV": 0.99, "below_conduction_band_eV": 3.04}]}, "ground_state": {"method": "r²SCAN", "program": "our DFT code", "energy_above_hull_meV_per_atom": 0, "magnetic_order": "none"}, "notes_on_the_results": {"notes": ["VASP then ran HSE06 on six of the defect's structures and on the perfect cell, with the atoms held. Those are the states that were stable in r²SCAN or might become so, and the hybrid hasn't tested any other charge. The valence-band top is the perfect cell's highest level, moved by r²SCAN's step from its k-point to the true top, and the gap of 4.0 eV is HSE06's by our DFT code. These values leave out spin–orbit coupling, which narrows the ground state's gap by 0.45 eV.", "As the Fermi level rises through the gap, the defect's charge goes from +1 to 0, then −3. (+1/0) lies 0.85 eV above the valence-band top and 3.18 eV below the conduction-band bottom. (0/−3) lies 0.99 eV above the valence-band top and 3.04 eV below the conduction-band bottom. It takes more than one electron at once (negative U), and there the charge −1 lies 0.15 eV higher and −2 lies 0.03 eV higher.", "Counting from the valence-band top, the study from r²SCAN's energies, in the same gap, has (+1/−2) unsettled at 0.71 eV; (−2/−3) at 1.37 eV. That study's energy at a charge of −2 isn't plain r²SCAN's, whose self-interaction tends to spread a carrier. The trapped hole's energy is taken from its orbital, as calculated in the same structure without that carrier.", "At a charge of −3, its 6 nearest O (at first 2.23 to 2.50 Å away) move by up to 0.3 Å outwards. At a charge of 0, with one unpaired electron and 74% of the atoms' spin on one O, one O atom nearby moves 1.7 Å towards the site, and then has 1 O at 1.36 Å. At a charge of +1, one O atom nearby moves 1.7 Å, and then has 2 O at 1.37 to 1.53 Å, while one other O atom moves 1.0 Å towards the site.", "At a charge of +1, HSE06 leaves a force of 1.2 eV/Å, net of any in the perfect cell, on an atom, so that state might gain up to some tenths of an eV by relaxing. With self-interaction taken out, the study in r²SCAN traps a hole 1.37 eV from the valence-band top, at a charge of −2. Methods can differ by half an eV or more on such a carrier, even on one structure.", "The study in r²SCAN has these doubts, which the hybrid hasn't tested. With the Fermi level at the conduction-band bottom, Te on Bi's site and a distant vacancy of Te together cost 5.0 eV less, so there this vacancy may turn into such a pair.", "The remaining notes are on the crystal's structure and ground state.", "Without spin–orbit coupling, a wide gap in r²SCAN of an oxide of Bi is typically within about 10% of the measured edge of absorption."]}, "run_times": {"this_property": ["Our DFT code, HSE06 single point with band energies (28 atoms, 36 k-points, bands at 4 k-points): 3.6 min on 16 vCPUs (AMD EPYC).", "Our DFT code, r²SCAN single point with band energies (28 atoms, 80 k-points, bands at 4 k-points): 34 s on 4 vCPUs (AMD EPYC).", "Our DFT code, r²SCAN DFPT Γ-point phonons, permittivity and Born charges with their ground state (28 atoms, 36 k-points, further k-points of its own for the field's response): 1.8 min on 16 vCPUs (AMD EPYC).", "pydefect, finite-size charge corrections, 84 runs: 2 to 10 s each on 4 vCPUs, summing to 4.0 min.", "Its runs, timed or not, include those on the perfect crystal, and the semilocal search for the defect's structures."]}}